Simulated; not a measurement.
{"material": "amorphous Mg₁O₀.₇₃N₀.₁₈ on 4H-SiC", "family": "amorphous insulators on GaN and silicon carbide", "design": {"channel": "4H-SiC", "host": "Mg", "guest": null, "share": 0.5, "nitrogen": 0.2}, "what": "one cell of amorphous Mg₁O₀.₇₃N₀.₁₈", "formula": "Mg71N12O53", "method": "Quenched from the melt with the learned potential PET-MAD, which also gave the vibrations, and relaxed with its cell in r²SCAN (our DFT code). The gap with vibrations is from one snapshot, so its difference from the gap at rest is noisy. A gap is at Γ. It passes over one filled level for every 20 anions, and up to as many empty ones that are spread over fewer than ten atoms. The optical permittivity is from r²SCAN in VASP.", "check_against_measurements": {"summary": "Barriers for holes were compared with 18 photoemission values from three groups, mostly of simple oxides on GaN. A change of insulator within one group's values was 0.63 eV off, against 1.03 eV for predicting no change, but among the metal oxides alone it was hardly better than predicting no change. Barriers for electrons failed the same check (1.6 eV off, no better than no change), and oxynitrides, the interface's own dipole and the other properties are unchecked.", "properties": {"barrier for holes": {"bar": "missed, with an error in a change of 0.63 eV, where 0.5 was allowed and predicting no change gives 1.03", "least_change_taken_as_resolved": "0.65 eV"}}, "failed": {"barrier for electrons": "an error in a change of 1.63 eV, against a bar of 0.50 and 1.60 for predicting no change"}}, "known_limit": "Against 12 measured cases on GaN and SiC, ten of this method's conduction edges were within about 0.8 eV, as often high as low. MgO's was about 3 eV too low, and that of an oxide of Al and Ti 1.5 eV too high. So a change in the barrier for electrons between insulators was no better than predicting none.", "caveats": ["By our own rule, a cell is partly crystallised if its cations' strongest Bragg peak is over half a perfect crystal's. Glassy ones have 0.15 to 0.4 of it, and some lie between.", "The hybrid's gaps of these glasses can miss those of real films by about 2 eV either way. Silica's is 9.9 eV against a measured 8.9 (Afanas'ev and Stesmans, 2000), and MgO's barriers on GaN are 2.3 eV for holes and 0.1 for electrons, against a measured 1.2 and 2.8 (Supardan and colleagues, 2019)."], "quench_ps": 14.1, "partly_crystallised": false, "density_g_cm3": 2.885, "optical_permittivity_zz": 3.376, "gap_ev": {"r2scan": 2.359, "hse06": 3.063, "dielectric_dependent_pbe0": 4.152, "dielectric_dependent_pbe0_with_vibrations": 4.073}, "cations": {"Mg": {"anions_around": 4.352, "median_bond_angstrom": 2.044}}, "largest_force_left_ev_angstrom": 0.01, "structure_from_learned_potential": {"lattice_angstrom": [[11.656, 0.0, 0.0], [0.0, 11.656, 0.0], [0.0, 0.0, 11.656]], "sites_fractional": [["O", 0.3095, 0.8467, 0.6192], ["Mg", 0.7665, 0.8048, 0.5092], ["O", 0.979, 0.2198, 0.5497], ["O", 0.0086, 0.9831, 0.4468], ["Mg", 0.3867, 0.4667, 0.195], ["O", 0.1716, 0.3933, 0.6992], ["Mg", 0.188, 0.8592, 0.1291], ["Mg", 0.0692, 0.1365, 0.3955], ["Mg", 0.86, 0.3606, 0.7782], ["O", 0.1933, 0.6918, 0.0913], ["Mg", 0.3714, 0.9875, 0.3409], ["N", 0.6363, 0.997, 0.8883], ["O", 0.4973, 0.8903, 0.4118], ["O", 0.6838, 0.4965, 0.1102], ["Mg", 0.0723, 0.5032, 0.6147], ["O", 0.1755, 0.6275, 0.632], ["Mg", 0.6506, 0.2089, 0.8669], ["Mg", 0.7969, 0.2683, 0.3422], ["Mg", 0.6707, 0.4378, 0.2701], ["O", 0.0483, 0.8837, 0.2257], ["Mg", 0.7025, 0.5117, 0.9256], ["O", 0.4919, 0.2084, 0.7983], ["Mg", 0.6799, 0.1254, 0.6174], ["Mg", 0.4104, 0.4948, 0.4194], ["Mg", 0.1413, 0.7649, 0.7162], ["O", 0.7534, 0.2314, 0.7299], ["Mg", 0.3162, 0.9544, 0.967], ["O", 0.8524, 0.433, 0.9349], ["Mg", 0.8972, 0.1304, 0.7394], ["O", 0.3063, 0.8547, 0.2485], ["O", 0.7605, 0.8849, 0.3531], ["N", 0.7584, 0.4116, 0.4382], ["Mg", 0.7087, 0.8848, 0.1808], ["Mg", 0.9878, 0.2515, 0.2006], ["O", 0.9842, 0.1435, 0.0677], ["Mg", 0.4777, 0.8676, 0.581], ["Mg", 0.5824, 0.8274, 0.9186], ["Mg", 0.255, 0.6721, 0.2569], ["Mg", 0.7681, 0.1353, 0.1754], ["Mg", 0.6036, 0.3135, 0.4561], ["Mg", 0.9195, 0.2757, 0.9836], ["Mg", 0.9989, 0.9822, 0.0937], ["O", 0.599, 0.7545, 0.2029], ["Mg", 0.4473, 0.8552, 0.1488], ["Mg", 0.6553, 0.6815, 0.7565], ["Mg", 0.8662, 0.1019, 0.4781], ["O", 0.402, 0.0229, 0.098], ["Mg", 0.3283, 0.1778, 0.8116], ["O", 0.208, 0.4902, 0.2168], ["O", 0.1313, 0.5256, 0.9074], ["N", 0.8937, 0.6406, 0.2783], ["Mg", 0.9724, 0.9154, 0.5903], ["Mg", 0.847, 0.7515, 0.9543], ["O", 0.2744, 0.1713, 0.6453], ["O", 0.8867, 0.9954, 0.8372], ["Mg", 0.5076, 0.2435, 0.2438], ["O", 0.3475, 0.997, 0.8072], ["Mg", 0.9638, 0.5535, 0.8671], ["Mg", 0.3709, 0.8152, 0.7961], ["Mg", 0.6607, 0.3247, 0.0635], ["Mg", 0.7579, 0.9285, 0.7529], ["Mg", 0.9119, 0.9525, 0.3111], ["O", 0.9334, 0.761, 0.5353], ["Mg", 0.558, 0.0673, 0.047], ["O", 0.6972, 0.1606, 0.4563], ["O", 0.2881, 0.379, 0.4538], ["O", 0.4069, 0.6082, 0.2861], ["O", 0.1265, 0.2669, 0.2974], ["Mg", 0.291, 0.2249, 0.3551], ["O", 0.6655, 0.6771, 0.4502], ["Mg", 0.6144, 0.0202, 0.3732], ["O", 0.5171, 0.4009, 0.3281], ["Mg", 0.1026, 0.2435, 0.6709], ["Mg", 0.2387, 0.5428, 0.7719], ["O", 0.515, 0.2358, 0.0549], ["N", 0.6837, 0.6833, 0.9282], ["N", 0.0064, 0.2399, 0.8245], ["Mg", 0.7403, 0.7082, 0.3063], ["O", 0.4291, 0.5205, 0.0381], ["Mg", 0.1127, 0.7047, 0.9407], ["O", 0.3929, 0.4691, 0.7459], ["Mg", 0.8935, 0.4868, 0.3451], ["O", 0.5116, 0.7646, 0.724], ["O", 0.6204, 0.5337, 0.6825], ["N", 0.4254, 0.8074, 0.9834], ["O", 0.9608, 0.6308, 0.0373], ["O", 0.2262, 0.0589, 0.3869], ["N", 0.8964, 0.131, 0.3022], ["Mg", 0.4441, 0.3701, 0.9465], ["O", 0.6107, 0.3778, 0.8952], ["Mg", 0.2455, 0.9965, 0.6639], ["O", 0.8757, 0.3784, 0.2222], ["Mg", 0.5089, 0.7176, 0.3743], ["N", 0.9867, 0.7377, 0.8238], ["Mg", 0.5468, 0.3797, 0.7286], ["Mg", 0.8618, 0.5085, 0.1114], ["Mg", 0.5763, 0.6325, 0.0778], ["O", 0.7573, 0.1892, 0.0082], ["O", 0.0968, 0.9321, 0.6978], ["O", 0.2545, 0.7054, 0.8391], ["Mg", 0.5081, 0.0396, 0.7824], ["O", 0.4542, 0.1408, 0.3786], ["O", 0.6329, 0.0302, 0.1944], ["O", 0.4196, 0.6354, 0.5126], ["O", 0.7558, 0.7815, 0.6764], ["O", 0.6736, 0.2698, 0.2274], ["Mg", 0.2701, 0.7087, 0.5227], ["Mg", 0.1527, 0.4219, 0.3646], ["Mg", 0.7108, 0.5426, 0.543], ["O", 0.023, 0.4858, 0.4525], ["Mg", 0.7943, 0.0194, 0.9687], ["O", 0.1653, 0.7293, 0.393], ["Mg", 0.1305, 0.3572, 0.8897], ["Mg", 0.1949, 0.3275, 0.1428], ["Mg", 0.8987, 0.6844, 0.6816], ["N", 0.1381, 0.9509, 0.9855], ["O", 0.8211, 0.0157, 0.6165], ["N", 0.9061, 0.5006, 0.6821], ["Mg", 0.108, 0.1334, 0.9508], ["Mg", 0.436, 0.1541, 0.555], ["Mg", 0.1476, 0.9013, 0.3662], ["N", 0.8497, 0.8863, 0.0802], ["Mg", 0.3575, 0.18, 0.0749], ["N", 0.2562, 0.2473, 0.9551], ["Mg", 0.1064, 0.5329, 0.0842], ["Mg", 0.4671, 0.6026, 0.6664], ["Mg", 0.0089, 0.6717, 0.4159], ["O", 0.5374, 0.0292, 0.6181], ["Mg", 0.3374, 0.6593, 0.9896], ["Mg", 0.9527, 0.7507, 0.1629], ["O", 0.3456, 0.2872, 0.2037], ["Mg", 0.3219, 0.3592, 0.6205], ["Mg", 0.8991, 0.378, 0.5443], ["Mg", 0.0266, 0.9119, 0.8502], ["O", 0.4942, 0.3114, 0.5799], ["O", 0.0527, 0.3671, 0.0648]]}, "structure_after_r2scan": {"lattice_angstrom": [[11.759, 0.062, -0.143], [0.062, 11.247, -0.107], [-0.143, -0.107, 11.935]], "sites_fractional": [["O", 0.3209, 0.855, 0.6068], ["Mg", 0.771, 0.8134, 0.5156], ["O", 0.9784, 0.217, 0.5456], ["O", 0.0069, 0.9774, 0.4418], ["Mg", 0.3828, 0.466, 0.1929], ["O", 0.1721, 0.3918, 0.7001], ["Mg", 0.1966, 0.8729, 0.1333], ["Mg", 0.0638, 0.1408, 0.3989], ["Mg", 0.8564, 0.3641, 0.7772], ["O", 0.2023, 0.6991, 0.0907], ["Mg", 0.3701, 0.9838, 0.3579], ["N", 0.6307, 0.9977, 0.8874], ["O", 0.5021, 0.8899, 0.4141], ["O", 0.6842, 0.4957, 0.1089], ["Mg", 0.0727, 0.5049, 0.615], ["O", 0.1815, 0.6297, 0.6334], ["Mg", 0.6526, 0.2038, 0.8693], ["Mg", 0.7923, 0.2676, 0.3404], ["Mg", 0.6688, 0.4396, 0.2663], ["O", 0.0556, 0.8899, 0.2215], ["Mg", 0.708, 0.5103, 0.9405], ["O", 0.4877, 0.2132, 0.8031], ["Mg", 0.6801, 0.1266, 0.6119], ["Mg", 0.4092, 0.4953, 0.4165], ["Mg", 0.1273, 0.7598, 0.7222], ["O", 0.7498, 0.2272, 0.7333], ["Mg", 0.3181, 0.9333, 0.9588], ["O", 0.8587, 0.435, 0.9316], ["Mg", 0.8934, 0.1268, 0.7399], ["O", 0.3092, 0.8599, 0.2546], ["O", 0.7606, 0.8941, 0.3582], ["N", 0.7562, 0.4143, 0.4378], ["Mg", 0.7055, 0.8755, 0.1733], ["Mg", 0.979, 0.2534, 0.2049], ["O", 0.0096, 0.1526, 0.0701], ["Mg", 0.4889, 0.8574, 0.5764], ["Mg", 0.5757, 0.822, 0.9089], ["Mg", 0.2559, 0.6767, 0.2577], ["Mg", 0.7599, 0.1251, 0.1759], ["Mg", 0.6011, 0.3134, 0.4536], ["Mg", 0.9281, 0.2742, 0.9803], ["Mg", 0.0008, 0.9857, 0.0907], ["O", 0.6029, 0.7471, 0.2128], ["Mg", 0.4495, 0.8611, 0.1579], ["Mg", 0.6595, 0.6716, 0.7595], ["Mg", 0.861, 0.0926, 0.4703], ["O", 0.3889, 0.0194, 0.0871], ["Mg", 0.327, 0.1781, 0.8098], ["O", 0.2064, 0.4955, 0.2184], ["O", 0.1398, 0.5277, 0.9086], ["N", 0.8986, 0.6546, 0.2871], ["Mg", 0.9777, 0.9179, 0.5855], ["Mg", 0.8503, 0.7539, 0.9576], ["O", 0.2774, 0.1717, 0.6444], ["O", 0.8764, 0.994, 0.8389], ["Mg", 0.5028, 0.2384, 0.2426], ["O", 0.347, 0.9922, 0.8056], ["Mg", 0.9722, 0.5573, 0.8716], ["Mg", 0.3642, 0.8155, 0.7684], ["Mg", 0.6574, 0.3208, 0.0674], ["Mg", 0.7501, 0.9266, 0.7515], ["Mg", 0.9121, 0.9491, 0.3024], ["O", 0.936, 0.7574, 0.5456], ["Mg", 0.5458, 0.0586, 0.0405], ["O", 0.6961, 0.1565, 0.4538], ["O", 0.2862, 0.383, 0.4543], ["O", 0.4052, 0.6094, 0.2885], ["O", 0.1212, 0.2694, 0.2997], ["Mg", 0.2877, 0.2262, 0.3542], ["O", 0.6675, 0.6839, 0.4534], ["Mg", 0.6172, 0.0134, 0.3672], ["O", 0.5162, 0.3997, 0.3272], ["Mg", 0.098, 0.2397, 0.6682], ["Mg", 0.2429, 0.5462, 0.7734], ["O", 0.5106, 0.2339, 0.0557], ["N", 0.6903, 0.6861, 0.9265], ["N", 0.0085, 0.2352, 0.8215], ["Mg", 0.7428, 0.7139, 0.3155], ["O", 0.4262, 0.5138, 0.0399], ["Mg", 0.1176, 0.7324, 0.9469], ["O", 0.3933, 0.47, 0.7423], ["Mg", 0.8885, 0.494, 0.3487], ["O", 0.5131, 0.7615, 0.7294], ["O", 0.6215, 0.5252, 0.6781], ["N", 0.4423, 0.7934, 0.0011], ["O", 0.9658, 0.6379, 0.04], ["O", 0.2249, 0.0615, 0.3991], ["N", 0.8927, 0.1293, 0.2981], ["Mg", 0.4489, 0.3648, 0.9443], ["O", 0.6138, 0.377, 0.8987], ["Mg", 0.2442, 0.9983, 0.6564], ["O", 0.865, 0.3808, 0.2301], ["Mg", 0.5138, 0.7161, 0.3707], ["N", 0.9865, 0.7389, 0.826], ["Mg", 0.5475, 0.3734, 0.7307], ["Mg", 0.883, 0.4946, 0.1084], ["Mg", 0.5688, 0.6401, 0.0742], ["O", 0.7639, 0.1882, 0.0132], ["O", 0.0975, 0.9352, 0.6972], ["O", 0.2542, 0.719, 0.8402], ["Mg", 0.5056, 0.0397, 0.7785], ["O", 0.4516, 0.1402, 0.3785], ["O", 0.6189, 0.0199, 0.1885], ["O", 0.425, 0.6392, 0.5133], ["O", 0.75, 0.7749, 0.6748], ["O", 0.6677, 0.2636, 0.2275], ["Mg", 0.2718, 0.7097, 0.5236], ["Mg", 0.1503, 0.4307, 0.3644], ["Mg", 0.7068, 0.5458, 0.5432], ["O", 0.0216, 0.4888, 0.4545], ["Mg", 0.7867, 0.0155, 0.9682], ["O", 0.1677, 0.7294, 0.3953], ["Mg", 0.1369, 0.3569, 0.8721], ["Mg", 0.1806, 0.3279, 0.1494], ["Mg", 0.895, 0.6827, 0.6862], ["N", 0.1358, 0.9379, 0.9803], ["O", 0.8221, 0.009, 0.6127], ["N", 0.911, 0.498, 0.682], ["Mg", 0.1181, 0.1298, 0.949], ["Mg", 0.4371, 0.1486, 0.5506], ["Mg", 0.1473, 0.9035, 0.3652], ["N", 0.8488, 0.8949, 0.0875], ["Mg", 0.352, 0.1833, 0.07], ["N", 0.2545, 0.2491, 0.9484], ["Mg", 0.1143, 0.543, 0.0796], ["Mg", 0.4707, 0.5968, 0.6624], ["Mg", 0.0118, 0.6768, 0.4215], ["O", 0.5426, 0.0261, 0.6212], ["Mg", 0.3376, 0.6565, 0.99], ["Mg", 0.9556, 0.7522, 0.1663], ["O", 0.3372, 0.2832, 0.2034], ["Mg", 0.3204, 0.3577, 0.6184], ["Mg", 0.8978, 0.38, 0.5427], ["Mg", 0.0214, 0.9188, 0.8443], ["O", 0.4979, 0.3068, 0.579], ["O", 0.0355, 0.3865, 0.081]]}, "run_times": ["r²SCAN and HSE06 on the channel's crystal in our DFT code (8 atoms): 8 s on 16 vCPUs (Intel Xeon).", "melt, quench and vibrations of the glass with PET-MAD, 6 runs (136 atoms): 2,658 to 3,147 s each on 4 vCPUs (AMD EPYC).", "r²SCAN relaxation of the glass in our DFT code, 6 runs (136 atoms): 67 to 724 s each on 16 vCPUs (AMD EPYC, Intel Xeon).", "levels of the glass in our DFT code, once with HSE06 and twice with dielectric-dependent PBE0, 6 runs (136 atoms): 313 to 885 s each on 16 vCPUs (AMD EPYC, Intel Xeon).", "melt and quench of the insulator on the channel with PET-MAD, 10 runs (307 atoms): 848 to 2,394 s each on 16 vCPUs (AMD EPYC, Intel Xeon).", "r²SCAN relaxation of the stack in our DFT code, 10 runs (403 atoms): 237 to 652 s each on 16 vCPUs (AMD EPYC, Intel Xeon)."]}